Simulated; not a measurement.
{"material": "amorphous Si₇₁Sr₂₉ oxynitride with 52% N", "family": "silicate glasses and oxynitrides", "design": {"base": "Si", "second": "Sr", "second_percent": 29, "third": null, "third_percent": 0, "fourth": null, "fourth_percent": 0, "nitrogen": 52}, "nominal_atomic_percent": {"N": 29.94, "O": 27.64, "Si": 30.12, "Sr": 12.3}, "method": "One cell of this glass, which learned potentials quenched from the melt and DFT then relaxed. One cell's values scatter about the glass's. Springs kept the hot anions from pairing. So fast a quench leaves more disorder than a real glass has, and the composition may really crystallise or unmix. VASP then calculated the cells in r²SCAN+rVV10 at one k-point, without spin. A cell counts as relaxed if no force is over 0.15 eV/Å. A learned potential proposes how the ions follow a strain or a field, and directions in which it slides are pinned. That can leave one cell's modulus a fifth too high. The moduli are Voigt's averages, an upper bound. Neighbours are counted within 1.32 times the cation's usual distance to its three nearest anions, and their means are over the cations. The mean bond length averages each kind of bond's median. The formation energy is from the elements' crystals and molecules, whose runs had their own cutoff and k-meshes, with no correction. The electrons' responses are plain r²SCAN's. The spectrum is of independent electrons on a finer mesh, with the empty bands raised by HSE06's shift. Tauc's line is fitted where α is 30,000 to 200,000 per cm, and no gap is given where it ends well below the cells' lowest transitions. The index is at 633 nm, from ε∞ in a finite field, with that spectrum's dispersion.", "check_against_measurements": {"summary": "Against measurements on dense films and bulk glasses of oxides and oxynitrides, this method's mean error, and its root-mean-square error in a change, were: density 1% low and 5% (45 cases); Young's modulus 18% low and 21% (29 cases); index 1% high and 3% (34 cases); dielectric constant κ 3% low and 37% (76 cases); Tauc gap 13% low and 23% (31 cases, and 1 with no value). Over amorphous materials of all sorts, they were 1% high and 2% for 50 bond lengths, and 1% high and 13% for 53 coordination numbers. No formation energy or thermal conductivity was compared.", "properties": {"density": {"bar": "met", "least_change_taken_as_resolved": "12%"}, "Young's modulus": {"bar": "missed, with an error in a change of 21% (23% among films), against a bar of 11% and 64% for predicting no change", "least_change_taken_as_resolved": "26%"}, "refractive index": {"bar": "missed, with an error in a change of 4.1% among films, against a bar of 3.5% and 19% for predicting no change", "least_change_taken_as_resolved": "7%"}, "dielectric constant κ": {"bar": "missed, with an error in a change of 37% (45% among films), against a bar of 15% and 90% for predicting no change", "least_change_taken_as_resolved": "45%"}, "Tauc gap": {"bar": "missed, with an error in a change of 23%, against a bar of 9% and 39% for predicting no change", "least_change_taken_as_resolved": "26%"}, "mean bond length": {"bar": "missed, with an error in a change of 2.7% among films, against a bar of 2% and 22% for predicting no change", "least_change_taken_as_resolved": "4%"}, "mean coordination number": {"bar": "missed, with an error in a change of 13% (15% among films), against a bar of 10% and 69% for predicting no change", "least_change_taken_as_resolved": "17%"}}}, "atoms_in_the_cell": {"N": 30, "O": 28, "Si": 30, "Sr": 13}, "density_g_per_cm3": 3.284, "youngs_modulus_gpa": 92.819, "mean_coordination": 4.791, "mean_bond_length_angstrom": 2.094, "formation_energy_ev_per_atom": -2.082, "static_dielectric_constant": 8.607, "refractive_index": 1.783, "tauc_gap_ev": 4.924, "bulk_modulus_gpa": 70.561, "shear_modulus_gpa": 36.236, "electronic_dielectric_constant": 3.103, "hse06_gap_between_levels_at_gamma_ev": 3.656, "failures": [], "structure_from_the_learned_potential": {"cubic_cell_side_angstrom": 11.303, "positions_angstrom": {"N": [[2.493, 8.314, 2.861], [9.478, 8.869, 4.1], [4.443, 11.23, 6.964], [1.487, 4.78, 3.843], [1.019, 6.156, 1.443], [2.97, 2.292, 7.626], [0.06, 8.702, 1.875], [2.297, 9.226, 6.011], [3.126, 6.613, 5.351], [9.416, 10.609, 2.323], [6.648, 5.95, 1.583], [7.817, 11.235, 4.789], [3.311, 2.55, 10.589], [6.623, 3.469, 10.436], [1.459, 4.195, 9.112], [8.193, 8.137, 0.359], [1.283, 1.273, 9.051], [0.599, 9.947, 8.503], [0.733, 10.428, 3.805], [10.774, 8.538, 10.62], [8.445, 10.461, 11.078], [0.438, 7.257, 4.282], [4.762, 8.754, 6.458], [0.187, 7.106, 8.454], [0.752, 10.912, 11.256], [7.043, 9.628, 2.512], [0.718, 5.383, 6.374], [0.984, 0.293, 6.301], [9.154, 8.789, 8.735], [3.699, 10.428, 4.165]], "O": [[9.708, 6.89, 6.178], [7.777, 1.248, 9.44], [10.316, 4.785, 7.98], [4.178, 4.782, 0.518], [10.339, 1.097, 4.37], [8.819, 1.905, 6.302], [6.593, 9.758, 8.259], [7.394, 5.099, 8.242], [4.525, 5.427, 3.068], [4.19, 9.655, 9.212], [6.46, 6.481, 10.193], [10.927, 9.144, 6.252], [1.982, 3.539, 1.436], [4.3, 7.296, 1.084], [4.119, 9.931, 1.176], [2.124, 8.543, 0.147], [8.268, 2.626, 3.83], [9.287, 1.804, 0.341], [10.814, 3.926, 2.126], [3.379, 7.122, 8.091], [5.602, 1.95, 8.347], [4.31, 2.418, 1.903], [5.681, 0.771, 10.863], [10.087, 0.393, 9.436], [5.016, 2.394, 5.827], [0.446, 2.777, 6.896], [8.453, 5.424, 10.889], [1.432, 1.832, 4.015]], "Si": [[3.282, 8.573, 1.337], [5.039, 9.844, 7.877], [8.254, 10.108, 3.662], [1.435, 1.541, 7.361], [6.285, 1.916, 9.893], [7.144, 4.897, 9.813], [10.641, 9.674, 3.027], [9.106, 8.97, 10.416], [10.807, 6.225, 7.256], [1.597, 6.001, 4.988], [0.926, 9.951, 6.823], [0.6, 0.642, 4.646], [10.884, 8.566, 8.889], [0.366, 11.282, 9.638], [8.271, 9.704, 1.336], [0.599, 9.264, 0.342], [3.878, 10.142, 5.793], [2.341, 2.744, 9.29], [0.953, 7.403, 2.57], [10.45, 7.998, 5.153], [3.341, 7.656, 6.621], [4.973, 5.755, 1.582], [3.509, 3.257, 0.776], [2.238, 9.564, 4.043], [7.426, 6.613, 0.29], [8.695, 1.373, 4.771], [1.007, 4.655, 2.231], [8.902, 0.749, 10.528], [4.481, 1.654, 7.155], [0.593, 4.217, 7.676]], "Sr": [[0.048, 1.528, 1.652], [3.283, 0.081, 10.616], [5.316, 0.293, 2.642], [10.878, 5.652, 10.589], [3.512, 3.397, 4.077], [7.35, 7.464, 7.786], [2.892, 6.302, 10.111], [8.527, 11.03, 7.448], [8.082, 3.586, 1.531], [7.059, 3.334, 6.699], [4.974, 7.618, 3.855], [5.949, 9.579, 10.79], [10.741, 3.633, 4.676]]}}, "structure_relaxed_by_dft": {"cubic_cell_side_angstrom": 11.296, "positions_angstrom": {"N": [[2.498, 8.287, 2.872], [9.488, 8.853, 4.066], [4.416, 11.218, 6.987], [1.504, 4.767, 3.828], [1.017, 6.132, 1.426], [2.981, 2.322, 7.577], [0.067, 8.68, 1.858], [2.289, 9.195, 6.013], [3.109, 6.595, 5.388], [9.431, 10.615, 2.312], [6.684, 5.952, 1.59], [7.828, 11.188, 4.814], [3.345, 2.607, 10.549], [6.607, 3.497, 10.415], [1.426, 4.176, 9.094], [8.187, 8.153, 0.35], [1.335, 1.248, 9.035], [0.582, 9.936, 8.483], [0.752, 10.415, 3.792], [10.771, 8.527, 10.589], [8.455, 10.471, 11.058], [0.438, 7.232, 4.27], [4.746, 8.728, 6.525], [0.153, 7.091, 8.409], [0.767, 10.892, 11.246], [7.053, 9.644, 2.5], [0.675, 5.346, 6.342], [1.015, 0.278, 6.285], [9.131, 8.785, 8.709], [3.723, 10.38, 4.192]], "O": [[9.672, 6.88, 6.145], [7.79, 1.278, 9.422], [10.276, 4.763, 7.963], [4.199, 4.788, 0.583], [10.33, 1.073, 4.385], [8.792, 1.924, 6.295], [6.556, 9.78, 8.315], [7.325, 5.148, 8.199], [4.585, 5.434, 3.131], [4.148, 9.695, 9.277], [6.426, 6.504, 10.195], [10.924, 9.129, 6.225], [1.997, 3.521, 1.427], [4.329, 7.296, 1.114], [4.124, 9.936, 1.237], [2.145, 8.522, 0.167], [8.253, 2.576, 3.798], [9.286, 1.809, 0.345], [10.817, 3.89, 2.127], [3.261, 7.163, 8.141], [5.621, 1.974, 8.302], [4.31, 2.384, 1.887], [5.695, 0.788, 10.831], [10.104, 0.413, 9.43], [5.035, 2.324, 5.765], [0.424, 2.741, 6.885], [8.442, 5.449, 10.834], [1.417, 1.834, 4.001]], "Si": [[3.297, 8.566, 1.365], [4.995, 9.858, 7.935], [8.273, 10.102, 3.647], [1.457, 1.532, 7.342], [6.29, 1.943, 9.858], [7.112, 4.926, 9.779], [10.656, 9.664, 3.001], [9.099, 8.969, 10.391], [10.762, 6.199, 7.226], [1.587, 5.977, 4.983], [0.922, 9.935, 6.816], [0.604, 0.627, 4.64], [10.861, 8.552, 8.853], [0.389, 11.268, 9.624], [8.28, 9.709, 1.32], [0.611, 9.24, 0.326], [3.868, 10.114, 5.828], [2.354, 2.755, 9.259], [0.955, 7.378, 2.557], [10.444, 7.984, 5.128], [3.293, 7.655, 6.654], [5.012, 5.767, 1.629], [3.527, 3.262, 0.768], [2.248, 9.541, 4.046], [7.43, 6.625, 0.282], [8.686, 1.347, 4.778], [1.014, 4.634, 2.218], [8.905, 0.762, 10.51], [4.487, 1.653, 7.129], [0.562, 4.189, 7.654]], "Sr": [[0.038, 1.507, 1.648], [3.29, 0.134, 10.715], [5.361, 0.321, 2.736], [10.865, 5.64, 10.54], [3.511, 3.372, 4.068], [7.257, 7.508, 7.727], [2.91, 6.257, 10.161], [8.493, 11.056, 7.477], [8.085, 3.583, 1.508], [7.04, 3.389, 6.617], [4.972, 7.638, 3.928], [5.939, 9.592, 10.831], [10.731, 3.607, 4.651]]}}, "run_times": ["melt and quench on the learned potential PET-MAD-S 1.6 (with VASP's single points, to correct its pressure), 6 runs (99 to 102 atoms): 3,536 to 5,148 s each on 4 vCPUs (Intel Xeon).", "r²SCAN+rVV10 relaxation in VASP, 6 runs (99 to 102 atoms): 516 to 2,267 s each on 16 vCPUs (AMD EPYC, Intel Xeon).", "r²SCAN response to a field in VASP, 4 runs (99 to 102 atoms): 779 to 1,778 s each on 16 vCPUs (AMD EPYC, Intel Xeon).", "r²SCAN+rVV10 force constants in VASP, 4 runs (99 to 102 atoms): 531 to 849 s each on 16 vCPUs (AMD EPYC).", "r²SCAN+rVV10 elastic constants in VASP, 6 runs (99 to 102 atoms): 815 to 1,519 s each on 16 vCPUs (AMD EPYC).", "HSE06 levels in VASP, 4 runs (99 to 102 atoms): 170 to 294 s each on 16 vCPUs (AMD EPYC).", "r²SCAN optical spectrum in VASP, 4 runs (99 to 102 atoms): 474 to 1,140 s each on 16 vCPUs (AMD EPYC, Intel Xeon)."]}